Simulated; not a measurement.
{"material": "amorphous Sb₃₁As₁₂Se₅₂Te₅", "nominal_atomic_percent": {"As": 12.0, "Sb": 31.0, "Se": 52.0, "Te": 5.0}, "how_its_cells_were_made": "A learned potential (a NEP) cooled 6 melts of about 100 atoms (starting temperature 1200 K) at 0.7 to 2.1 K/ps, under 0.3 GPa, and another, PET-MAD, annealed them. VASP, in r²SCAN+rVV10 without spin, then relaxed each glass's atoms and volume at 0 K. The melts were cooled under a load, which was chosen to bring six trial glasses near their measured densities. So fast a quench leaves more disorder than a real glass has, and the composition may really crystallise or unmix.", "cell": "Number 5 of 6. One cell's values scatter about the glass's.", "atoms_in_the_cell": {"As": 12, "Sb": 30, "Se": 51, "Te": 5}, "structure": {"method": "A learned potential's quench, last relaxed in r²SCAN+rVV10 by our DFT code.", "cubic_cell_side_angstrom": 14.392, "positions_angstrom": {"As": [[6.7, 4.2, 6.28], [1.64, 9.42, 8.1], [11.56, 3.0, 1.15], [2.35, 3.32, 14.08], [4.82, 14.28, 0.71], [8.75, 11.87, 7.67], [8.91, 5.52, 13.47], [11.17, 7.65, 8.25], [4.58, 10.71, 6.89], [0.69, 5.0, 5.27], [4.64, 4.52, 11.56], [3.62, 10.52, 9.2]], "Sb": [[6.81, 11.18, 1.38], [10.47, 11.72, 10.71], [10.95, 6.52, 1.85], [2.89, 10.06, 1.25], [3.26, 12.42, 12.32], [6.44, 8.97, 7.84], [11.96, 7.16, 5.69], [13.66, 14.29, 1.87], [6.22, 13.44, 4.67], [4.5, 5.87, 0.73], [6.93, 3.43, 8.88], [8.27, 1.73, 13.79], [9.52, 1.22, 5.44], [11.07, 2.46, 8.93], [4.8, 8.4, 12.1], [10.48, 11.77, 0.95], [14.28, 0.08, 11.67], [6.58, 13.63, 10.92], [9.19, 5.06, 5.84], [13.89, 10.55, 13.47], [6.22, 7.61, 3.9], [13.81, 10.82, 4.08], [13.99, 14.35, 5.52], [2.33, 2.5, 2.25], [14.31, 7.7, 10.72], [0.32, 2.72, 8.35], [13.69, 3.94, 11.91], [3.78, 2.28, 6.3], [0.61, 7.77, 2.98], [9.92, 8.65, 13.35]], "Se": [[2.99, 12.77, 9.73], [5.94, 5.24, 2.86], [5.74, 11.66, 12.48], [11.65, 9.63, 4.96], [11.11, 11.56, 8.14], [2.59, 9.49, 3.74], [7.98, 11.1, 9.92], [13.17, 5.58, 2.62], [8.75, 7.19, 4.38], [9.34, 3.55, 12.19], [12.19, 12.91, 3.77], [8.38, 7.17, 11.78], [4.84, 1.89, 8.65], [14.05, 9.93, 9.4], [8.87, 0.09, 11.82], [11.4, 6.09, 13.62], [2.61, 9.82, 12.34], [8.89, 11.16, 13.32], [12.23, 9.8, 0.96], [2.16, 7.4, 9.33], [3.19, 6.29, 12.29], [9.78, 4.21, 2.25], [12.58, 12.76, 12.9], [0.12, 7.2, 6.16], [5.68, 5.63, 9.7], [12.07, 3.23, 6.76], [8.84, 13.18, 4.76], [9.12, 0.98, 8.01], [7.14, 13.83, 1.32], [10.26, 0.98, 1.04], [5.36, 7.14, 6.3], [8.98, 10.45, 2.59], [9.26, 6.15, 8.22], [5.55, 11.15, 3.7], [12.59, 1.7, 12.71], [11.48, 9.33, 11.38], [1.8, 0.8, 7.25], [7.11, 2.15, 5.05], [1.29, 14.07, 3.55], [5.61, 12.85, 7.19], [1.71, 0.99, 0.21], [0.98, 11.89, 0.78], [2.21, 5.77, 3.58], [5.55, 8.22, 0.26], [12.71, 6.14, 9.36], [13.05, 2.21, 2.94], [8.44, 9.78, 6.44], [0.34, 4.54, 14.21], [4.87, 1.82, 2.14], [1.41, 8.03, 0.5], [6.12, 4.53, 13.55]], "Te": [[13.04, 0.26, 9.04], [0.39, 11.89, 6.56], [4.96, 0.98, 12.65], [2.54, 4.67, 7.22], [1.67, 2.75, 10.91]]}}, "density": {"method": "The volume that VASP's r²SCAN+rVV10 gave after the learned potential's quench.", "known_error": "It was about 4% under the measured density in 32 chalcogenide glasses and films.", "g_per_cm3": 5.13}, "thermal_conductivity": {"method": "Calculated by the harmonic theory of Allen and Feldman, in r²SCAN+rVV10 without spin, by our plane-wave PAW DFT code. That relaxed the cell's atoms again at its volume, to 0.003 eV/Å, and found its force constants by perturbation theory, at 300 eV and Γ. They were interpolated to 4×4×4 wavevectors, with the long-ranged forces of the Born charges. A mode's diffusivity sums its couplings to the others by the heat flux, and we gave that sum's delta function a Gaussian's standard deviation of 0.33 meV, which is four spacings of the lower half of the modes. The modes have Bose–Einstein statistics, and the structure is frozen at every temperature. Anharmonicity, the long free paths of sound waves, any electrons' heat and a film's interfaces are left out.", "known_error": "It usually reads low, and it failed its check on changes. For about 35 chalcogenide glasses and films at room temperature, it gave a median of about 0.75 of the measured value, and 0.6 to 1.15 for eight in ten. Most bulk selenides read about 0.7, as did Ge₂Sb₂Te₅, the best-measured film, while one laboratory's films and two Te-rich glasses mostly read high. It followed the changes among bulk Ge–Ga–Se glasses, but among like tellurides it did worse than assuming none. Other temperatures are unchecked, and many such glasses soften or crystallise below 600 K.", "at_300_k_w_per_m_k": 0.157, "along_x_y_and_z_at_300_k_w_per_m_k": [0.142, 0.177, 0.151], "by_temperature_w_per_m_k": {"100 K": 0.142, "150 K": 0.151, "200 K": 0.154, "250 K": 0.156, "300 K": 0.157, "400 K": 0.158, "500 K": 0.158, "600 K": 0.159}}, "dielectric_response": {"method": "Perturbation theory in r²SCAN+rVV10 by our DFT code, on one shifted k-point, with the ions' part from the harmonic modes at Γ. One soft mode can dominate that part in a cell.", "known_error": "These weren't checked against measurements, and defect levels in a quenched cell's gap can inflate them. In 99 chalcogenide cells the electronic constant was a median 6% above that of a method in VASP, and the static one 9%. In this cell, the program warned that the k-points may be too few for this response.", "electronic_dielectric_constant": 10.8, "static_dielectric_constant": 22.1, "mean_born_charges_e": {"As": 1.37, "Sb": 2.86, "Se": -1.86, "Te": -1.44}}, "notes_on_the_results": {"remarks": ["1 of the 6 melts showed Bragg peaks at first, and ended amorphous only when cooled again, faster."]}, "run_times": ["r²SCAN+rVV10 relaxation, perturbation theory with a field and Allen–Feldman sums in our DFT code (98 atoms): 1,104 s on 16 vCPUs (AMD EPYC)."]}